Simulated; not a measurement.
{"formula": "Sr2ScPt4Ge3", "space_group": "P-4m2", "property": "orbital make-up of the electronic states", "method": {"name": "r²SCAN, with Löwdin's projections of the states", "program": "our DFT code", "known_error": "In our tests on 61 crystals, our DFT code and VASP agreed within 0.05 eV on a centre and 1 point on a share nine times in ten, but another choice of orbitals often changes a share by 10 to 60% of itself, and typically moves a centre by 0.1 eV, or by 0.3 for an early metal's d and 0.7 for a metal's p."}, "notes": ["Our DFT code projects the states on free atoms' orbitals, made orthogonal by Löwdin's method, and our own script averages over energy, so counts and shares are approximate.", "A shell's centre is the mean energy of the middle 80% of its filled states, over all its element's atoms, and its marks are the means around their 10% and 90% points. Its count includes its share of the bonds, so a formally empty shell has one too.", "Energies are from the Fermi level, and states are counted down to −12 eV, or −17 for Sc 3d, Ge 4s and Ge 4p. A shell may have gaps between its marks, so its centre is a mean and needn't be a level. Weight in a distant band can pull a mark far out, and the centre too.", "Densities of states are of both spins, and are converged to about 5%, except beside narrow peaks and in dips. Those at the Fermi level are averaged over about 0.1 eV, so beside a steep edge they take in its tail.", "The rest of the states lies in shells that aren't named, such as most elements' outer s, or in no orbital, as between the atoms. Most metals' empty p shells aren't projected on, so their neighbours' counts and shares take in part of that weight.", "The empty d shell of Sr is projected on for the shares, and not for the counts.", "The d shells of Sr and Sc are wide enough to take in part of the neighbours' states, so their weight in the filled states and at the Fermi level can be too high.", "These states are calculated without spin–orbit coupling, which would split Pt 5d."], "structure": {"cell": {"a": 4.335, "c": 10.758}, "sites": [["Sr", "2g", 0, 0.5, 0.2614], ["Sc", "1a", 0, 0, 0], ["Pt", "1c", 0.5, 0.5, 0.5], ["Pt", "1d", 0, 0, 0.5], ["Pt", "2g", 0, 0.5, 0.8555], ["Ge", "1b", 0.5, 0.5, 0], ["Ge", "2g", 0, 0.5, 0.6235]], "relaxed_in": "r²SCAN", "starting_structure": "a calculated one from the Alexandria database"}, "values": {"filled_shells": {"Sc 3d": {"electrons_per_atom": 1.8, "centre_eV": -2.65, "lower_mark_eV": -5.4, "upper_mark_eV": -0.3}, "Pt 5d": {"electrons_per_atom": 9.1, "centre_eV": -3.71, "lower_mark_eV": -5.3, "upper_mark_eV": -2.1}, "Ge 4s": {"electrons_per_atom": 1.5, "centre_eV": -9.13, "lower_mark_eV": -10.5, "upper_mark_eV": -2.8}, "Ge 4p": {"electrons_per_atom": 3.1, "centre_eV": -3.57, "lower_mark_eV": -5.9, "upper_mark_eV": -0.5}}, "states_at_the_fermi_level_per_eV_per_atom": 0.43, "mean_states_per_eV_per_atom_in_ranges_from_the_fermi_level": {"−1.5 to 0 eV": 0.46, "−0.3 to 0 eV": 0.57, "0 to 0.3 eV": 0.47, "0 to 1.5 eV": 0.46}, "shares_at_the_fermi_level_percent": {"Ge 4p": 29, "Pt 5d": 26, "Sr 4d": 16, "Sc 3d": 13, "Ge 4s": 3, "the rest": 14}, "states_at_the_fermi_level_per_eV_per_atom_of_its_element": {"Sr 4d": 0.34, "Sc 3d": 0.54, "Pt 5d": 0.28, "Ge 4s": 0.038, "Ge 4p": 0.41}}, "ground_state": {"method": "r²SCAN", "program": "our DFT code", "energy_above_hull_meV_per_atom": 74, "magnetic_order": "none"}, "notes_on_the_results": {"notes": ["Within 1.5 eV of the Fermi level the density of states, per eV and atom and averaged over about 0.1 eV, is highest (0.74) at −0.30 eV. It stays above half of that from −1.03 to +1.13 eV. Within 1.5 eV of the Fermi level it is lowest (0.28) at +1.30 eV."]}, "run_times": {"this_property": ["Our DFT code, r²SCAN single point with density of states, 2 runs (10 atoms, 256 k-points, 1,350-point k-mesh for the density of states): 30 to 35 s each on 16 vCPUs (AMD EPYC).", "Of these, the runs added for the analysis of the shells (methods run: r²SCAN) used 8.0 vCPU-minutes.", "Of these, the runs added for the analysis of the Fermi level (methods run: r²SCAN) used 9.3 vCPU-minutes.", "A calculation may also rest on runs that weren't added for it."]}}